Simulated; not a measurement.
{"formula": "Co2VGa", "space_group": "Fm-3m", "property": "orbital make-up of the electronic states", "method": {"name": "r²SCAN, with Löwdin's projections of the states", "program": "our DFT code", "known_error": "In our tests on 61 crystals, our DFT code and VASP agreed within 0.05 eV on a centre and 1 point on a share nine times in ten, but another choice of orbitals often changes a share by 10 to 60% of itself, and typically moves a centre by 0.1 eV, or by 0.3 for an early metal's d and 0.7 for a metal's p."}, "notes": ["Our DFT code projects the states on free atoms' orbitals, made orthogonal by Löwdin's method, and our own script averages over energy, so counts and shares are approximate.", "A shell's centre is the mean energy of the middle 80% of its filled states, over all its element's atoms, and its marks are the means around their 10% and 90% points. Its count includes its share of the bonds, so a formally empty shell has one too.", "Energies are from the Fermi level, and states are counted down to −12 eV, or −17 for V 3d, Ga 4s and Ga 4p. A shell may have gaps between its marks, so its centre is a mean and needn't be a level. Weight in a distant band can pull a mark far out, and the centre too.", "Densities of states are of both spins, and are converged to about 5%, except beside narrow peaks and in dips. Those at the Fermi level are averaged over about 0.1 eV, so beside a steep edge they take in its tail.", "The rest of the states lies in shells that aren't named, such as most elements' outer s, or in no orbital, as between the atoms. Most metals' empty p shells aren't projected on, so their neighbours' counts and shares take in part of that weight.", "The remaining notes are on the crystal's structure and ground state.", "r²SCAN can give a metal moments that are too large, or that the real one lacks, and can choose the wrong order."], "values": {"filled_shells": {"Co 3d": {"electrons_per_atom": 7.9, "centre_eV": -2.26, "lower_mark_eV": -4.0, "upper_mark_eV": -0.8}, "V 3d": {"electrons_per_atom": 3.9, "centre_eV": -2.46, "lower_mark_eV": -4.8, "upper_mark_eV": -0.6}, "Ga 4s": {"electrons_per_atom": 1.2, "centre_eV": -7.93, "lower_mark_eV": -9.6, "upper_mark_eV": -4.0}, "Ga 4p": {"electrons_per_atom": 2.8, "centre_eV": -3.86, "lower_mark_eV": -6.3, "upper_mark_eV": -1.2}}, "states_at_the_fermi_level_per_eV_per_atom": 0.28, "mean_states_per_eV_per_atom_in_ranges_from_the_fermi_level": {"−1.5 to 0 eV": 0.93, "−0.3 to 0 eV": 0.42, "0 to 0.3 eV": 0.21, "0 to 1.5 eV": 1.1}, "shares_at_the_fermi_level_percent": {"V 3d": 52, "Co 3d": 35, "Ga 4p": 8, "the rest": 4}, "states_at_the_fermi_level_per_eV_per_atom_of_its_element": {"Co 3d": 0.2, "V 3d": 0.57, "Ga 4s": 0.005, "Ga 4p": 0.091}}, "structure": {"cell": {"a": 5.718}, "sites": [["Co", "8c", 0.25, 0.25, 0.25], ["V", "4a", 0, 0, 0], ["Ga", "4b", 0.5, 0.5, 0.5]], "relaxed_in": "r²SCAN", "starting_structure": "a measured one from the Crystallography Open Database"}, "ground_state": {"method": "r²SCAN", "program": "our DFT code", "energy_above_hull_meV_per_atom": 0, "magnetic_order": "ferromagnetic"}, "notes_on_the_results": {"notes": ["Within 1.5 eV of the Fermi level the density of states, per eV and atom and averaged over about 0.1 eV, is highest (2.75) at +1.25 eV. Within 1.5 eV of the Fermi level it is lowest (0.20) at +0.25 eV."]}, "run_times": {"this_property": ["Our DFT code, r²SCAN single point with density of states (4 atoms, 11×11×11 k-mesh, 20×20×20 k-mesh for the density of states, spin-polarised): 27 s on 4 vCPUs (Intel Xeon)."]}}